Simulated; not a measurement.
{"formula": "EuBi2S4", "space_group": "Pnma", "property": "electric field gradients and quadrupole couplings", "method": {"name": "r²SCAN", "program": "dft", "known_error": "In our tests on 74 crystals, none a known magnet or with a U, 83 quadrupole couplings lay typically 10% from the measured ones, but small ones can be far off, and in four salts with nearly degenerate d orbitals Fe's Mössbauer splittings were mostly 1.6 to 3 times too large."}, "notes": ["The gradients are for atoms at rest. Vzz is the tensor's principal value of largest size. A coupling is the size of eQVzz/h, for the isotope's tabulated quadrupole moment Q (Stone, IAEA, INDC(NDS)-0833, 2021, and for Bi arXiv:2503.19488). A site's number counts its element's sites in the structure's order. The gradients are calculated with harder PAW data than usual, which can change the gradients at elements other than Bi by about a tenth.", "Spin–orbit coupling is left out, which can move the gradients at and beside Eu and Bi. In our tests it moved some heavy elements' by next to nothing, and Bi's in Bi₂Se₃ by over half.", "We haven't compared a gradient at Eu with measurement, so the known error doesn't cover it.", "The gradients are those of the magnetic state, whose order, uneven filling of the orbitals or slight distortion can give a site a gradient or an asymmetry that the structure's symmetry forbids. Where it makes a site's atoms differ, the largest is given. An NQR line leaves out the hyperfine field of that order, which would split it.", "The remaining notes are on the crystal's structure and ground state.", "r²SCAN can make the volume of a compound of divalent Eu 5% too small.", "r²SCAN puts europium's filled 4f states too high, so the real gap may be much wider than r²SCAN's.", "r²SCAN can choose the wrong magnetic order, or give one to a crystal that really has none."], "caution": "The crystal's structure or ground state is in some doubt; see the notes after the results.", "values": {"sites": {"Eu": {"Vzz_1e21_V_per_m2": -3.45, "asymmetry": 0.56, "isotope": "151Eu", "quadrupole_coupling_size_MHz": 75.2, "highest_NQR_line_MHz": 21.4}, "Bi1": {"Vzz_1e21_V_per_m2": -4.63, "asymmetry": 0.27, "Vzz_axis": "at 19° to its shortest bond (to S)", "isotope": "209Bi", "quadrupole_coupling_size_MHz": 47.2, "highest_NQR_line_MHz": 7.82}, "Bi2": {"Vzz_1e21_V_per_m2": -17.2, "asymmetry": 0.38, "Vzz_axis": "at 27° to its shortest bond (to S)", "isotope": "209Bi", "quadrupole_coupling_size_MHz": 176, "highest_NQR_line_MHz": 29.0}, "S1": {"Vzz_1e21_V_per_m2": 3.38, "asymmetry": 0.26, "isotope": "33S", "quadrupole_coupling_size_MHz": 5.67, "highest_NQR_line_MHz": 2.87}, "S2": {"Vzz_1e21_V_per_m2": 4.97, "asymmetry": 0.22, "isotope": "33S", "quadrupole_coupling_size_MHz": 8.34, "highest_NQR_line_MHz": 4.2}, "S3": {"Vzz_1e21_V_per_m2": -3.0, "asymmetry": 0.33, "isotope": "33S", "quadrupole_coupling_size_MHz": 5.03, "highest_NQR_line_MHz": 2.56}, "S4": {"Vzz_1e21_V_per_m2": -8.92, "asymmetry": 0.06, "isotope": "33S", "quadrupole_coupling_size_MHz": 15.0, "highest_NQR_line_MHz": 7.49}}}, "structure": {"cell": {"a": 11.653, "b": 4.082, "c": 14.579}, "sites": [["Eu", "4c", 0.2319, 0.25, 0.1533], ["Bi", "4c", 0.3878, 0.25, 0.405], ["Bi", "4c", 0.4356, 0.25, 0.8916], ["S", "4c", 0.1755, 0.25, 0.514], ["S", "4c", 0.2409, 0.25, 0.8005], ["S", "4c", 0.4448, 0.25, 0.59], ["S", "4c", 0.4847, 0.25, 0.2118]], "relaxed_in": "r²SCAN", "starting_structure": "a calculated one from the Materials Project"}, "ground_state": {"method": "r²SCAN", "program": "dft", "energy_above_hull_meV_per_atom": 20, "magnetic_order": "ferromagnetic", "kind_of_order_is_decided_in_this_method": false}, "notes_on_the_results": {"notes": ["By Löwdin's projections, Bi1's p orbital along the axis of Vzz holds 0.71 electrons, and the two across it 0.71 each on average; Bi2's p orbital along the axis of Vzz holds 0.76 electrons, and the two across it 0.71 each on average. These counts move charge from anions to cations, so they compare only between sites with like neighbours, and to about 0.03 electron. In our tests an imbalance of under 0.2 electron followed the gradient poorly.", "The remaining notes are on the crystal's structure and ground state.", "Learned potentials relaxed some other structures of this formula and put them higher, and DFT didn't calculate them, so one may still be lower.", "The magnetic order is undecided, since the lowest states are too close to rank with confidence."]}, "run_times": {"this_property": ["r²SCAN single point with electric field gradients, 2 runs (28 atoms, spin-polarised, 800 eV cutoff): 5.7 min (84 k-points) and 11 min (162 k-points) on 16 vCPUs (AMD EPYC).", "r²SCAN single point (28 atoms, 144 k-points, spin-polarised): 2.5 min on 16 vCPUs (AMD EPYC).", "Together these used 5.1 vCPU-hours."]}}